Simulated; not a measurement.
{"property": "formation energy and charge levels of a defect in a 2D semiconductor or insulator", "host": "monolayer WS₂ (2H) under 2% biaxial tension", "formula": "WS2", "defect": "an adatom of Au", "symbol": "Au_ad", "series": ["Adatoms on monolayer WS₂ under 2% biaxial tension, with what is put in changing", "Au_ad in monolayer WS₂, with the biaxial strain changing"], "method": "Plane-wave PAW DFT in our DFT code, on a free-standing monolayer that repeats only in its plane, with no symmetry and no vibrations. r²SCAN+rVV10 made 74 rough relaxations in a cell of 48 sites at one k-point, from different sites, remade bonds, random moves and net spins, and from the lowest neutral shapes among 120 relaxations in the learned potential PET-MAD and in another. r²SCAN+rVV10 relaxed the lowest few at each charge in the main cell of 108 sites at Γ, and HSE06, which has no dispersion here, relaxed the lowest few of those, and each charge's shape at the next. r²SCAN+rVV10 also tried HSE06's lowest. rev-vdW-DF2 relaxed only r²SCAN+rVV10's lowest, or failing that HSE06's. Each of these three functionals has its own lattice, which is strained and held. Forces were brought under 0.025 eV/Å. The charges from −2 to +2 were tried. The screened hybrid is a single point on HSE06's structure. It is r²SCAN with a share of exact exchange that follows the sheet's calculated screening, from 6% at short range to 100% at long range. Spin–orbit coupling is only in the values that name it, which are single points with any moment along the normal. Each listed charge's lowest state in the main cell was tested by our DFT code's search for lower electronic states. A charged cell is corrected to a lone defect by our own form of the dielectric-slab correction (after Komsa and others, Phys. Rev. X 4, 031044), with r²SCAN+rVV10's static polarisabilities and the far atoms' potentials.", "lab_check_and_known_error": "This kind missed its lab check for levels, sites and ionisation energies, and passed it for the type of doping. The levels were measured by tunnelling in Mo and W dichalcogenides on substrates, while these sheets are free, and are themselves uncertain by 0.1 to 0.35 eV. With spin–orbit shifts added, HSE06's one-electron levels missed 21 measured depths by 0.30 eV on average (14% of the gap, against a mark of 10%), mostly by being shallower, and ordered 87% of clearly different pairs rightly. Its charge transition levels missed 12 by 0.29 eV (15%), the screened hybrid's by 0.27 (14%), and both ordered only 55% rightly. HSE06 had the measured type of doping in 24 of 26 cases, and the site, shape or spin in 10 of 14, some of them measured on thicker crystals, and two hosts' ionisation energies missed by 3% on average. Before doubtful measurements were set aside those were 25 of 29, 10 of 15 and, for three hosts, 6%. No formation energy was checked against a measurement. In r²SCAN+rVV10, and mostly in Mo and W dichalcogenides, a cell about twice as large moved formation energies and levels by 0.02 eV on average (under 1% of the mean energy or gap), though a shallow carrier's can move by 0.2. In that functional VASP repeated 49 formation energies to 0.02 eV on average (0.7% of their mean size), and 99 levels to under 0.01 eV (0.3% of the gap). In 59 cases from across this kind, a search with three times the starts found an HSE06 state that was over 0.1 eV lower (4% of a typical gap) at 10 of 195 charges, by up to 0.85 eV, though at none in a Mo or W dichalcogenide.", "definitions": "A defect counts as named while its guests stay near their sites and no other atom leaves its own by most of a bond. Other defects of the same atoms, such as swaps, weren't searched in full. Charge transition levels are thermodynamic, between the lowest shapes and spins found at each charge, and include the weakly screened energy of charging a sheet in vacuum. Of the band gaps, only the screened hybrid's and G₀W₀'s have that energy too, so a level just beyond another method's edge (a negative depth) can be inside a free sheet's gap. The screened hybrid's depths can be a few tenths of an eV too large, as its gap is mostly wider than G₀W₀'s and lacks spin–orbit coupling. A substrate or a dielectric would narrow the gap, and make donors and acceptors shallower. A carrier spreads over the cell if its mean weight on the outer half of the atoms is over 60% of that on all. A charge that is only such a carrier isn't counted, and a method that doesn't hold a charge has no value for its levels. A defect that is positive at mid-gap acts as a donor, and one that is negative as an acceptor, while a neutral one may still be a deep trap. There two charges are given where a level lies within 0.1 eV, and a neutral defect's spread carrier counts as given up. The screening length is 2π times the in-plane polarisability. One-electron levels are Kohn–Sham eigenvalues above that method's valence band, aligned by the far atoms with no charge correction. They're among the ten bands on either side of the last filled one, less those that spread over the cell. Without spin or spin–orbit coupling each holds two electrons. HSE06's solid reservoirs have r²SCAN+rVV10's cells, which are scaled to its own minimum unless they hold layers, chains or molecules. In a limit that is rich in one of the host's elements, the monolayer sets the other's, and no further compound is considered. A method in which the monolayer is unstable against its elements has no such limits. Heights count from the bent sheet, and nearest atoms are in Å from the defect's middle, with z along the normal. Moments are Hirshfeld's. A small v is a vacancy.", "notes": ["At the charge +2, r²SCAN+rVV10 didn't hold a further hole at the defect.", "At the charge -2, r²SCAN+rVV10 didn't hold a further electron at the defect.", "In the screened hybrid the charge -1 is stable over less than 0.15 eV, which is within the method's error."], "host_values": {"lattice_constants_Å": {"HSE06": [3.222], "r²SCAN+rVV10": [3.233], "rev-vdW-DF2": [3.237]}, "bonds_in_HSE06_Å": {"W–S": [2.41]}, "band_gap_eV": {"HSE06": 1.87, "screened hybrid": 2.42, "r²SCAN+rVV10": 1.47, "rev-vdW-DF2": 1.45, "r²SCAN+rVV10 with spin–orbit coupling": 1.43}, "valence_band_from_the_vacuum_eV": {"HSE06": -6.02, "screened hybrid": -6.32, "r²SCAN+rVV10": -5.82, "rev-vdW-DF2": -5.87, "r²SCAN+rVV10 with spin–orbit coupling": -5.79}, "static_screening_length_in_r²SCAN+rVV10_Å": 39.2, "formation_energy_eV_per_formula_unit": {"HSE06": -2.7, "r²SCAN+rVV10": -2.51, "rev-vdW-DF2": -2.45}}, "formation_energy_when_neutral_eV": {"from fcc Au": {"HSE06": 2.53, "r²SCAN+rVV10": 2.85, "rev-vdW-DF2": 2.53}}, "energy_released_as_the_free_neutral_atom_joins_the_sheet_eV": {"HSE06": 0.39, "r²SCAN+rVV10": 0.97, "rev-vdW-DF2": 0.84}, "charge_with_the_Fermi_level_at_mid_gap": {"HSE06": "0", "screened hybrid": "0", "r²SCAN+rVV10": "0", "rev-vdW-DF2": "0"}, "charges_stable_within_the_gap": {"HSE06": [1, 0], "screened hybrid": [1, 0, -1]}, "charge_transition_levels": [{"transition": "(+1/0)", "from_the_vacuum_eV": {"HSE06": -5.58, "screened hybrid": -5.66, "r²SCAN+rVV10": -5.64, "rev-vdW-DF2": -5.7, "r²SCAN+rVV10 with spin–orbit coupling": -5.66}, "above_the_valence_band_eV": {"HSE06": 0.45, "screened hybrid": 0.66, "r²SCAN+rVV10": 0.17, "rev-vdW-DF2": 0.16, "r²SCAN+rVV10 with spin–orbit coupling": 0.14}, "below_the_conduction_band_eV": {"HSE06": 1.43, "screened hybrid": 1.76, "r²SCAN+rVV10": 1.3, "rev-vdW-DF2": 1.29, "r²SCAN+rVV10 with spin–orbit coupling": 1.29}}, {"transition": "(0/-1)", "caution": "Some of these results are doubtful; see the notes after them.", "from_the_vacuum_eV": {"HSE06": -3.85, "screened hybrid": -3.93, "r²SCAN+rVV10": -4.05, "rev-vdW-DF2": -4.33, "r²SCAN+rVV10 with spin–orbit coupling": -4.05}, "above_the_valence_band_eV": {"HSE06": 2.18, "screened hybrid": 2.39, "r²SCAN+rVV10": 1.76, "rev-vdW-DF2": 1.53, "r²SCAN+rVV10 with spin–orbit coupling": 1.74}, "below_the_conduction_band_eV": {"HSE06": -0.3, "screened hybrid": 0.03, "r²SCAN+rVV10": -0.29, "rev-vdW-DF2": -0.08, "r²SCAN+rVV10 with spin–orbit coupling": -0.31}, "notes_on_the_results": {"caution": ["At the charge -1 the carrier is lower when spread over the cell in HSE06, where a higher state that holds it is counted."]}}], "agreement_of_the_methods": "HSE06, r²SCAN+rVV10 and rev-vdW-DF2 agree on the sign of the formation energy from the elements, and span 0.32 eV, or 11% of the largest. HSE06, screened hybrid, r²SCAN+rVV10 and rev-vdW-DF2 agree on its charge at mid-gap. From the vacuum, the 4 functionals' (+1/0) levels span 0.12 eV, or 6% of HSE06's gap. From the vacuum, the 4 functionals' (0/-1) levels span 0.48 eV, or 26% of HSE06's gap.", "states": [{"charge": 1, "method": "HSE06", "net_spin_μB": 0, "structure": "One Au lies 2.19 Å beyond the sheet's outer plane of atoms, in line with a site of S along the normal, with 1 S at 2.26 Å.", "Bader_charges_e": ["Au +0.33"], "one_electron_levels_in_the_gap_eV": {"HSE06": ["0.92: empty, 61% on Au, 24% on S, 15% on W"], "r²SCAN+rVV10 with spin–orbit coupling": ["0.54 (×2): empty"]}, "charge_correction_eV": 0.92, "nearest_atoms": ["Au 0.00 0.00 3.73", "S 0.00 -0.01 1.47", "S -1.62 2.79 1.54", "S 1.62 2.79 1.54", "S -3.24 -0.01 1.54", "S 3.24 -0.01 1.54", "S -1.62 -2.82 1.54", "S 1.62 -2.82 1.54"], "next_states_found": [{"higher_by_eV": {"HSE06": 0.1}, "net_spin_μB": 0, "structure": "One Au lies 1.91 Å beyond the sheet's outer plane of atoms, bridging two atoms, with 2 S at 2.51 Å."}]}, {"charge": 0, "method": "HSE06", "net_spin_μB": 1, "structure": "One Au lies 2.39 Å beyond the sheet's outer plane of atoms, in line with a site of S along the normal, with 1 S at 2.40 Å.", "largest_moments_μB": ["Au 0.71", "S 0.08"], "Bader_charges_e": ["Au -0.07"], "one_electron_levels_in_the_gap_eV": {"HSE06": ["0.95: up, filled, 64% on Au, 22% on S, 14% on W"], "r²SCAN+rVV10 with spin–orbit coupling": ["0.71: filled"]}, "nearest_atoms": ["Au 0.00 0.00 3.93", "S -0.01 -0.02 1.53", "S 1.61 2.78 1.54", "S -1.62 2.78 1.54", "S 3.22 -0.02 1.54", "S -3.24 -0.02 1.54", "S 1.60 -2.81 1.54", "S -1.62 -2.81 1.54"]}, {"charge": -1, "method": "HSE06", "net_spin_μB": 0, "structure": "One Au lies 2.23 Å beyond the sheet's outer plane of atoms, in a hollow, with 3 S at 2.86 (×2) and 2.89 Å.", "Bader_charges_e": ["Au -0.35"], "one_electron_levels_in_the_gap_eV": {"HSE06": ["1.58: filled, 51% on Au, 27% on S, 23% on W"], "r²SCAN+rVV10 with spin–orbit coupling": ["0.10 (×4): filled", "1.21 (×2): filled"]}, "charge_correction_eV": 0.89, "nearest_atoms": ["Au 0.00 0.00 3.78", "S 0.02 -1.82 1.58", "S -1.57 0.93 1.58", "S 1.61 0.93 1.58", "W -1.58 -0.91 0.02", "W 1.62 -0.91 0.02", "W 0.02 1.86 0.02"]}], "lowest_neutral_shapes_of_the_search": [{"method": "r²SCAN+rVV10, roughly, in the small cell", "above_the_lowest_eV": 0.0, "net_spin_μB": 1, "structure": "One Au lies 2.29 Å beyond the sheet's outer plane of atoms, in line with a site of S along the normal, with 1 S at 2.32 Å."}, {"method": "r²SCAN+rVV10, roughly, in the small cell", "above_the_lowest_eV": 0.0, "net_spin_μB": 1, "structure": "One Au lies 2.26 Å beyond the sheet's outer plane of atoms, leaning from its nearest atom, with 1 S at 2.32 Å."}, {"method": "r²SCAN+rVV10, roughly, in the small cell", "above_the_lowest_eV": 0.1, "net_spin_μB": 1, "structure": "One Au lies 2.03 Å beyond the sheet's outer plane of atoms, in a hollow, with 3 S at 2.70, 2.76 and 2.78 Å."}], "run_times": ["r²SCAN+rVV10 single point in our DFT code (48 atoms): 14 s on 4 vCPUs (AMD EPYC).", "r²SCAN+rVV10 rough relaxations of the search, up to eight in turn, in our DFT code, 15 runs (49 atoms): 46 to 10,734 s each on 4 vCPUs (AMD EPYC, Intel Xeon).", "relaxations with a learned potential, and not DFT (49 atoms): 15 s on one shared H100.", "relaxations with the learned potential PET-MAD, and not DFT (49 atoms): 114 s on 16 vCPUs (AMD EPYC).", "r²SCAN+rVV10 single point in our DFT code, 5 runs (108 to 109 atoms): 24 to 76 s each on 16 vCPUs (AMD EPYC, AMD EPYC 9755, Intel Xeon, Intel Xeon 6975P-C).", "r²SCAN+rVV10 relaxation in our DFT code, 9 runs (109 atoms): 40 to 1,870 s each on 16 vCPUs (AMD EPYC, AMD EPYC 9755, Intel Xeon).", "HSE06 single point in our DFT code (108 atoms): 12 s on one H200.", "HSE06 relaxation in our DFT code, 8 runs (109 atoms): 11 to 22 s each on one H100.", "HSE06 search for a lower electronic state in our DFT code, 4 runs (109 atoms): 27 to 73 s each on one H100.", "r²SCAN+rVV10 search for a lower electronic state in our DFT code, 3 runs (109 atoms): 99 to 405 s each on 16 vCPUs (AMD EPYC, AMD EPYC 9755, Intel Xeon).", "screened hybrid single point in our DFT code (108 atoms): 218 s on 32 vCPUs (AMD EPYC).", "screened hybrid single point with a search for a lower electronic state in our DFT code, 3 runs (109 atoms): 33 to 64 s each on one H100.", "rev-vdW-DF2 single point in our DFT code (108 atoms): 20 s on 16 vCPUs (AMD EPYC).", "rev-vdW-DF2 relaxation with a search for a lower electronic state in our DFT code, 3 runs (109 atoms): 100 to 184 s each on 16 vCPUs (AMD EPYC 9755, Intel Xeon).", "r²SCAN+rVV10 spin–orbit single point in our DFT code (108 atoms): 127 s on 32 vCPUs (Intel Xeon).", "r²SCAN+rVV10 spin–orbit single point with a search for a lower electronic state in our DFT code, 3 runs (109 atoms): 16 to 25 s each on one H100."]}